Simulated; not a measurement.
{"formula": "CuGa(SO4)2", "space_group": "C2/m", "property": "lattice thermal conductivity", "of": {"temperature_K": 300}, "method": {"name": "harmonic phonons by finite displacements in r²SCAN", "program": "Our DFT code for the forces and phonopy 4.13 for the interpolation, with our own scripts for the force constants and sums", "known_error": "In our tests of r²SCAN, 11 of 136 crystals with a measured structure had an imaginary mode, and in 7 crystals whose lowest mode was at 20i to 73i cm⁻¹, VASP's lay within 9 cm⁻¹ of it."}, "notes": ["Wavevectors q are in the reciprocal axes of the conventional cell.", "The remaining notes are on the crystal's structure and ground state.", "r²SCAN binds monovalent Cu in oxides too weakly against divalent Cu and the metal, by about 0.1 eV for each Cu atom in our test against measurement. So it makes Cu₂O unstable against CuO and Cu, though the real one is stable.", "r²SCAN puts Cu's and Ag's filled d levels too high, so such a compound's gap is typically 0.8 to 1.5 eV too narrow, and can close."], "structure": {"cell": {"a": 8.051, "b": 5.131, "c": 7.43, "beta": 99.29}, "sites": [["Cu", "2a", 0, 0, 0], ["Ga", "2c", 0, 0, 0.5], ["S", "4i", 0.3256, 0, 0.2922], ["O", "4i", 0.2254, 0, 0.1109], ["O", "4i", 0.226, 0, 0.4422], ["O", "8j", 0.064, 0.2655, 0.6899]], "relaxed_in": "r²SCAN", "starting_structure": "a calculated one, made by putting other elements into a structure from the Materials Project or the Crystallography Open Database and relaxing it with the learned potential PET-OMat"}, "values": {"conductivity_W_per_m_K": null}, "ground_state": {"method": "r²SCAN", "program": "our DFT code", "energy_above_hull_meV_per_atom": 41, "magnetic_order": "none"}, "notes_on_the_results": {"notes": ["No conductivity was calculated, since the Boltzmann equation needs every phonon to be real.", "There are imaginary modes at 3 of the 6 wavevectors that were calculated. The lowest calculated mode is 50i cm⁻¹ at the zone-boundary point q = (1, 0, 0). It has 97% of its kinetic energy on O. O moves furthest. So the crystal would distort at 0 K, unless zero-point motion prevents it. Heat can make such a structure stable, which harmonic phonons can't show."]}, "run_times": {"this_property": ["Our DFT code, r²SCAN single point (12 atoms, 192 k-points): 17 s on 4 vCPUs (AMD EPYC).", "Our DFT code, r²SCAN single point, 100 runs: from 6 s (12 atoms, 192 k-points) to 25 s (24 atoms, 96 k-points) on 16 vCPUs (AMD EPYC), summing to 25 min.", "Our DFT code, r²SCAN DFPT permittivity and Born charges with their ground state (12 atoms, 108 k-points, further k-points of its own for the field's response): 21 s on 16 vCPUs (AMD EPYC).", "phonopy, phonon spectrum and thermal properties from given force constants (12 atoms): 10 s on 4 vCPUs (Intel Xeon).", "phonopy, phonon density of states from given force constants (12 atoms): 5 s on 4 vCPUs (Intel Xeon).", "Together these used 6.8 vCPU-hours."]}}